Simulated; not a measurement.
{"material": "amorphous Si₈₈Al₁₂ oxynitride with 11% N", "family": "silicate glasses and oxynitrides", "design": {"base": "Si", "second": "Al", "second_percent": 12, "third": null, "third_percent": 0, "fourth": null, "fourth_percent": 0, "nitrogen": 11}, "nominal_atomic_percent": {"Al": 4.23, "N": 7.13, "O": 57.65, "Si": 31.0}, "method": "One cell of this glass, which learned potentials quenched from the melt and DFT then relaxed. One cell's values scatter about the glass's. Springs kept the hot anions from pairing. So fast a quench leaves more disorder than a real glass has, and the composition may really crystallise or unmix. VASP then calculated the cells in r²SCAN+rVV10 at one k-point, without spin. A cell counts as relaxed if no force is over 0.15 eV/Å. A learned potential proposes how the ions follow a strain or a field, and directions in which it slides are pinned. That can leave one cell's modulus a fifth too high. The moduli are Voigt's averages, an upper bound. Neighbours are counted within 1.32 times the cation's usual distance to its three nearest anions, and their means are over the cations. The mean bond length averages each kind of bond's median. The formation energy is from the elements' crystals and molecules, whose runs had their own cutoff and k-meshes, with no correction. The electrons' responses are plain r²SCAN's. The spectrum is of independent electrons on a finer mesh, with the empty bands raised by HSE06's shift. Tauc's line is fitted where α is 30,000 to 200,000 per cm, and no gap is given where it ends well below the cells' lowest transitions. The index is at 633 nm, from ε∞ in a finite field, with that spectrum's dispersion.", "check_against_measurements": {"summary": "Against measurements on dense films and bulk glasses of oxides and oxynitrides, this method's mean error, and its root-mean-square error in a change, were: density 1% low and 5% (45 cases); Young's modulus 18% low and 21% (29 cases); index 1% high and 3% (34 cases); dielectric constant κ 3% low and 37% (76 cases); Tauc gap 13% low and 23% (31 cases, and 1 with no value). Over amorphous materials of all sorts, they were 1% high and 2% for 50 bond lengths, and 1% high and 13% for 53 coordination numbers. No formation energy or thermal conductivity was compared.", "properties": {"density": {"bar": "met", "least_change_taken_as_resolved": "12%"}, "Young's modulus": {"bar": "missed, with an error in a change of 21% (23% among films), against a bar of 11% and 64% for predicting no change", "least_change_taken_as_resolved": "26%"}, "refractive index": {"bar": "missed, with an error in a change of 4.1% among films, against a bar of 3.5% and 19% for predicting no change", "least_change_taken_as_resolved": "7%"}, "dielectric constant κ": {"bar": "missed, with an error in a change of 37% (45% among films), against a bar of 15% and 90% for predicting no change", "least_change_taken_as_resolved": "57%"}, "Tauc gap": {"bar": "missed, with an error in a change of 23%, against a bar of 9% and 39% for predicting no change", "least_change_taken_as_resolved": "26%"}, "mean bond length": {"bar": "missed, with an error in a change of 2.7% among films, against a bar of 2% and 22% for predicting no change", "least_change_taken_as_resolved": "4%"}, "mean coordination number": {"bar": "missed, with an error in a change of 13% (15% among films), against a bar of 10% and 69% for predicting no change", "least_change_taken_as_resolved": "17%"}}}, "atoms_in_the_cell": {"Al": 4, "N": 6, "O": 57, "Si": 30}, "density_g_per_cm3": 2.498, "youngs_modulus_gpa": 101.996, "mean_coordination": 4.0, "mean_bond_length_angstrom": 1.646, "formation_energy_ev_per_atom": -2.726, "static_dielectric_constant": 4.813, "refractive_index": 1.565, "tauc_gap_ev": 5.813, "bulk_modulus_gpa": 67.14, "shear_modulus_gpa": 40.903, "electronic_dielectric_constant": 2.417, "hse06_gap_between_levels_at_gamma_ev": 4.956, "failures": [], "structure_from_the_learned_potential": {"cubic_cell_side_angstrom": 10.924, "positions_angstrom": {"Al": [[0.453, 0.015, 1.728], [9.448, 10.186, 3.341], [3.86, 1.896, 0.245], [0.083, 3.66, 5.08]], "N": [[1.882, 9.48, 7.448], [9.554, 0.235, 1.783], [10.519, 2.471, 6.332], [4.663, 9.267, 0.849], [10.09, 4.343, 8.439], [2.856, 8.065, 2.105]], "O": [[0.555, 4.017, 1.89], [7.817, 7.222, 7.216], [8.229, 8.964, 3.421], [4.762, 0.978, 1.33], [10.249, 7.813, 6.562], [2.638, 1.181, 7.101], [3.758, 2.973, 8.656], [6.964, 4.827, 0.022], [0.131, 5.541, 10.749], [5.018, 6.549, 0.776], [6.043, 10.405, 2.959], [1.632, 3.036, 4.603], [9.641, 0.334, 7.459], [1.651, 0.205, 5.024], [5.4, 2.801, 10.577], [3.982, 3.238, 6.095], [2.839, 1.038, 10.029], [9.29, 5.438, 1.919], [2.497, 8.681, 10.177], [7.117, 0.414, 8.228], [5.775, 7.831, 2.932], [9.607, 0.27, 4.763], [5.482, 1.204, 6.282], [5.404, 8.495, 7.493], [2.015, 10.465, 1.115], [4.262, 7.622, 5.27], [1.693, 3.729, 7.33], [2.828, 3.016, 1.07], [8.979, 0.584, 10.048], [9.703, 3.979, 4.046], [9.534, 6.546, 4.349], [3.069, 5.719, 6.391], [8.754, 9.213, 8.566], [6.424, 7.018, 9.394], [0.309, 9.376, 2.778], [3.721, 1.528, 4.156], [3.899, 10.114, 5.871], [1.244, 6.108, 8.38], [9.823, 7.004, 9.031], [7.96, 1.853, 6.188], [0.503, 5.452, 5.831], [6.357, 2.969, 8.079], [0.605, 1.67, 0.461], [7.04, 10.712, 0.597], [1.309, 1.459, 2.728], [7.362, 5.184, 3.726], [0.584, 6.718, 2.111], [4.829, 5.252, 4.318], [1.074, 7.629, 4.484], [5.618, 5.98, 6.848], [6.321, 9.185, 5.2], [5.82, 3.842, 2.082], [0.647, 2.028, 8.845], [7.777, 2.3, 0.838], [4.936, 5.045, 9.421], [6.0, 2.947, 4.434], [0.677, 10.499, 9.731]], "Si": [[10.831, 5.444, 1.398], [8.624, 10.816, 8.626], [2.447, 10.619, 6.391], [10.756, 6.958, 5.292], [10.722, 5.661, 9.167], [8.952, 5.271, 3.506], [2.088, 1.551, 4.212], [6.753, 1.611, 7.203], [4.811, 2.169, 5.166], [5.208, 3.507, 9.061], [2.942, 9.232, 0.784], [6.655, 9.062, 3.624], [1.359, 2.689, 1.543], [6.611, 3.398, 0.743], [4.482, 6.084, 5.678], [1.742, 9.505, 9.028], [5.632, 10.585, 1.397], [4.627, 7.803, 1.785], [6.002, 4.342, 3.624], [1.262, 7.977, 2.873], [10.863, 3.064, 7.85], [1.238, 1.093, 9.971], [9.455, 1.182, 6.075], [1.681, 5.376, 7.037], [9.177, 7.843, 7.824], [6.304, 7.165, 7.768], [4.939, 8.913, 5.985], [3.019, 2.705, 7.264], [5.85, 5.935, 10.446], [8.394, 0.713, 0.659]]}}, "structure_relaxed_by_dft": {"cubic_cell_side_angstrom": 10.896, "positions_angstrom": {"Al": [[0.461, 0.029, 1.729], [9.441, 10.145, 3.33], [3.858, 1.88, 0.223], [0.083, 3.66, 5.057]], "N": [[1.856, 9.423, 7.412], [9.539, 0.231, 1.784], [10.508, 2.461, 6.307], [4.659, 9.244, 0.861], [10.077, 4.331, 8.425], [2.856, 8.041, 2.116]], "O": [[0.552, 4.011, 1.874], [7.79, 7.215, 7.191], [8.228, 8.92, 3.422], [4.758, 0.983, 1.325], [10.219, 7.81, 6.553], [2.616, 1.164, 7.09], [3.737, 2.96, 8.643], [6.951, 4.815, 0.012], [0.149, 5.56, 10.725], [5.002, 6.529, 0.787], [6.05, 10.38, 2.951], [1.634, 3.044, 4.585], [9.618, 0.338, 7.443], [1.629, 0.209, 5.005], [5.396, 2.789, 10.54], [3.97, 3.217, 6.08], [2.836, 1.007, 9.993], [9.256, 5.441, 1.903], [2.497, 8.644, 10.156], [7.095, 0.426, 8.224], [5.774, 7.804, 2.938], [9.585, 0.262, 4.748], [5.471, 1.182, 6.262], [5.371, 8.483, 7.481], [2.011, 10.434, 1.115], [4.241, 7.607, 5.251], [1.679, 3.717, 7.311], [2.828, 3.009, 1.038], [8.978, 0.605, 10.027], [9.679, 3.966, 4.019], [9.507, 6.534, 4.342], [3.055, 5.691, 6.368], [8.72, 9.198, 8.562], [6.405, 7.005, 9.373], [0.313, 9.356, 2.783], [3.713, 1.519, 4.131], [3.875, 10.097, 5.837], [1.244, 6.109, 8.363], [9.793, 6.995, 9.015], [7.946, 1.857, 6.174], [0.488, 5.438, 5.82], [6.329, 2.977, 8.039], [0.603, 1.654, 0.458], [7.035, 10.688, 0.585], [1.312, 1.465, 2.713], [7.336, 5.176, 3.717], [0.583, 6.7, 2.134], [4.798, 5.232, 4.296], [1.083, 7.611, 4.495], [5.596, 5.963, 6.831], [6.309, 9.169, 5.199], [5.793, 3.829, 2.07], [0.638, 2.005, 8.821], [7.767, 2.301, 0.848], [4.902, 5.038, 9.41], [5.993, 2.936, 4.424], [0.671, 10.447, 9.697]], "Si": [[10.803, 5.445, 1.394], [8.604, 10.802, 8.616], [2.419, 10.58, 6.372], [10.725, 6.948, 5.289], [10.695, 5.655, 9.147], [8.924, 5.264, 3.492], [2.081, 1.552, 4.198], [6.735, 1.612, 7.183], [4.803, 2.15, 5.149], [5.188, 3.508, 9.034], [2.942, 9.203, 0.786], [6.653, 9.036, 3.625], [1.36, 2.688, 1.525], [6.596, 3.389, 0.736], [4.462, 6.067, 5.657], [1.74, 9.451, 8.996], [5.629, 10.561, 1.389], [4.618, 7.781, 1.798], [5.979, 4.329, 3.609], [1.27, 7.961, 2.885], [10.843, 3.05, 7.828], [1.232, 1.068, 9.939], [9.439, 1.18, 6.054], [1.669, 5.365, 7.023], [9.145, 7.835, 7.812], [6.278, 7.155, 7.749], [4.917, 8.9, 5.969], [3.002, 2.687, 7.247], [5.83, 5.927, 10.427], [8.386, 0.719, 0.666]]}}, "run_times": ["melt and quench on the learned potential PET-MAD-S 1.6 (with VASP's single points, to correct its pressure), 6 runs (97 to 102 atoms): 3,459 to 5,786 s each on 4 vCPUs (AMD EPYC, Intel Xeon).", "r²SCAN+rVV10 relaxation in VASP, 6 runs (97 to 102 atoms): 237 to 842 s each on 16 vCPUs (AMD EPYC, Intel Xeon).", "r²SCAN response to a field in VASP, 4 runs (97 to 102 atoms): 805 to 2,340 s each on 16 vCPUs (AMD EPYC, Intel Xeon).", "r²SCAN+rVV10 force constants in VASP, 4 runs (97 to 102 atoms): 470 to 1,044 s each on 16 vCPUs (AMD EPYC, Intel Xeon).", "r²SCAN+rVV10 elastic constants in VASP, 6 runs (97 to 102 atoms): 633 to 1,808 s each on 16 vCPUs (AMD EPYC, Intel Xeon).", "HSE06 levels in VASP, 4 runs (97 to 102 atoms): 151 to 177 s each on 16 vCPUs (AMD EPYC, Intel Xeon).", "r²SCAN optical spectrum in VASP, 4 runs (97 to 102 atoms): 413 to 809 s each on 16 vCPUs (AMD EPYC, Intel Xeon).", "r²SCAN response to a field in VASP (again, by damped steps, as the Born charges had missed their sum rule), 2 runs (102 atoms): 2,378 to 2,935 s each on 16 vCPUs (AMD EPYC)."]}